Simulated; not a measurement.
{"formula": "ScCo2Sn", "space_group": "P6_3/mmc", "property": "magnetic ground state among collinear orders", "method": {"name": "r²SCAN", "program": "dft", "known_error": "On metals of V to Ni other than oxides and halides in our tests, it told rightly whether a magnet has a net moment or is an antiferromagnet in 82 of 96, made strong magnets' net moments 14% too large on average, and gave moments to 13 of 22 that have no magnetic order. Its competing phases and elements may have used any of our builds. Put on one zero, their energies agreed within 0.13 meV per atom in nine of ten, but about one magnetic run in fifty ended in another state."}, "notes": ["The moments are spins alone, and a site's is that within a sphere whose radius is about 0.4 of its atom's shortest bond.", "The values with spin–orbit coupling rest on a further run, with no atom moved and the spins started along c. All the others leave it out.", "r²SCAN puts the magnetic metals Cr, Fe and Co too low in energy beside many of their compounds, so one that has been made can seem unstable, most of all where that element is among its competing phases.", "Plain r²SCAN's moments in the antiferromagnetic metals that we tested were about right where the measured ones are large, but 1 to 2 μB too high where those are about 2 μB or less. Plain r²SCAN also gives moments, small or large, to many metals that have no magnetic order."], "caution": "Some of these results are doubtful; see the notes after them.", "values": {"magnetic_order": "antiferromagnetic", "kind_of_order_is_decided_in_this_method": true, "net_moment_μB_per_formula_unit": 0.0, "site_moments_μB": {"Co": [1.35, -1.35]}, "with_spin_orbit": {"sizes_of_spin_moments_μB": {"Co": 1.34}}, "without_it_on_the_same_k_points": {"sizes_of_spin_moments_μB": {"Co": 1.35}}, "list_of_orders": [{"order": "the ground state's order (spins opposed in none of the Co–Co pairs at 2.26 Å and 1/3 at 2.94 Å)", "energy_meV_per_magnetic_atom": -27}, {"order": "parallel spins", "energy_meV_per_magnetic_atom": 0}, {"order": "spins opposed in none of the Co–Co pairs at 2.26 Å and all at 2.94 Å", "energy_meV_per_magnetic_atom": 43}, {"order": "spins opposed in none of the Co–Co pairs at 2.26 Å and 2/3 at 2.94 Å", "energy_meV_per_magnetic_atom": 44}, {"order": "spins opposed in all of the Co–Co pairs at 2.26 Å and none at 2.94 Å", "energy_meV_per_magnetic_atom": 109}]}, "measured": ["Measured on Co2ScSn (Fm-3m): saturation moment per atom 0.255 μB (at 4.2 or 5 K)."], "structure": {"cell": {"a": 4.393, "c": 7.506}, "sites": [["Sc", "2a", 0, 0, 0], ["Co", "4f", "1/3", "2/3", 0.6003], ["Sn", "2c", "1/3", "2/3", 0.25]], "relaxed_in": "r²SCAN", "starting_structure": "a calculated one from the Open Quantum Materials Database"}, "ground_state": {"method": "r²SCAN", "program": "dft", "energy_above_hull_meV_per_atom": 58}, "notes_on_the_results": {"notes": ["By their coarse meshes of k-points, the list's energies can be several meV off.", "The crystal lies 58 meV per atom above another structure of this formula, a measured one (COD 1524743) in space group Fm-3m.", "Spins are parallel out to 2.25 Å, and opposed in 1/3 of the Co–Co pairs at 2.95 Å. The spins form (100) layers 1.3 to 2.5 Å apart, two up and two down.", "This is the lowest state found from ten collinear starts. The list's distances and energies, per Co, are from rougher runs with fewer k-points, on the structure relaxed from parallel spins. With the two compared states relaxed and with the full k-points, this state lies 31 meV per Co below parallel spins. The list leaves out further states, from +55 up.", "In its magnetic order, a distortion strains the crystal by up to 0.7% and shifts atoms by up to 0.03 Å, which is averaged out in the structure that is given."]}}